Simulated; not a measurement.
{"material": "amorphous SiO₂/largely crystalline HfO₂ with an oxide layer of 75% Dy and 25% Cs", "family": "dipole layers between amorphous silica and largely crystalline hafnia", "design": {"dopant": "Dy", "codopant": "Cs", "share": 25}, "added_cations_1e14_per_cm2": {"Cs": 1.81, "Dy": 5.44}, "method": "Learned potentials made this structure. NEP89 quenched the two films, and PET-MAD relaxed them, and then, with every mass set to 25 u, melted the middle of the stack at 5000 K, held it at 3200 K for 4.5 ps, cooled it to 1400 K in 9 ps and then to 100 K, and relaxed it. r²SCAN in our DFT code at 500 eV (PAW, Γ point, dipole correction) then relaxed it for up to 12 steps, towards 0.12 eV/Å. Atoms tagged 0 stayed where the potentials put them, and those tagged 2 moved as one body. The undoped stacks' and crystalline oxides' values were calculated beforehand in our DFT code, with the same PAW files. A threshold shift is the vacuum step of a blank, which is the same stack with a layer of HfO₂, less this stack's. The learned potential is poor for open 4f shells, so it melted Y in place of Dy, and only the DFT relaxation tells the two apart. There Dy is trivalent, with its 4f electrons held in the core, so their levels are left out of the gap.", "check_against_measurements": "This method missed its check: for six elements, differences between mean shifts were 0.32 V off, where 0.25 was allowed and predicting no change gives 0.44. That supports a large change's direction, and not its size. The other quantities are unchecked. No measured shift was compared for Cs. Measured with Dy alone, in other stacks: about −0.25 V from a 1 nm cap, of which an unknown share reached the interface (Van Elshocht et al., Journal of Vacuum Science and Technology B 27, 209, 2009).", "limits": "There is no silicon channel, gate metal or fixed charge, and the layer was put at the interface by hand. The potentials have no explicit long-range electrostatics. PET-MAD's energies favour large dipoles more than r²SCAN's do, so it probably exaggerates differences between layers. The slab's free faces can set its gap. The melt's height is fixed by an assumed volume for each oxide, which the added thickness mostly repeats.", "note": "This is one small glass. Its step scatters from glass to glass by 0.6 to 1.2 V, depending on the layer, so only the mean of many is a prediction. A state's shares are as our DFT code divides it among the atoms, and another division would give other shares.", "caution": "Some of these results are doubtful; see the notes after them.", "zero_of_the_shifts": "The blank only adds HfO₂ to HfO₂, which should shift nothing, yet its vacuum step lies 0.26 ± 0.05 V from that of the stack with no layer, for an unknown cause. So the zero of these shifts is unsure by about that much, and those from the blank were mostly more negative than the measured ones.", "threshold_shift_of_all_cells_V": {"mean": -0.76, "standard_error": 0.079, "cells": 125, "mean_from_the_stack_with_no_layer": -0.489}, "r2SCAN": {"vacuum_step_hafnia_less_silica_eV": -0.659, "slab_gap_eV": 4.24, "highest_filled_state_shares": {"Si": 0.0, "O": 0.95, "Hf": 0.04, "Dy": 0.01, "Cs": 0.0}, "lowest_empty_state_shares": {"Si": 0.0, "O": 0.39, "Hf": 0.61, "Dy": 0.0, "Cs": 0.0}, "threshold_shift_V": -1.206, "largest_force_left_eV_per_angstrom": 0.11, "dopants": {"Cs": {"effective_coordination_number": 9.41, "oxygen_bond_angstrom": 3.233, "share_of_its_oxygens_on_Si": 0.71, "share_of_its_oxygens_on_Hf": 0.29}, "Dy": {"effective_coordination_number": 5.31, "oxygen_bond_angstrom": 2.238, "share_of_its_oxygens_on_Si": 0.41, "share_of_its_oxygens_on_Hf": 0.59}}, "Si_O_Si_bridges": 44, "oxygens_on_one_Si": 8, "O_O_bonds": 0}, "structure_from_the_learned_potentials": {"cell_angstrom": [10.5, 10.5, 29.0], "elements": "Si O O O O Si O Si O O O O O O O O Si O O O O Si Si O Si Si Si Si O O O O O O O O O Si O O O Si Si O O O Si O Si Si Si Si O O Si O O O O O O O Si Si O O Si Si O Si O O O O O O O Hf O O O O O O Hf Hf Hf Hf Hf Hf Hf O O Hf Hf Hf Hf Hf Hf Hf Hf Hf Hf O O O O O Hf O O O Hf O O Hf O O O O O O O O O O O O O Hf O O Hf O O O O O Hf O O O O O O O Dy O Dy O O Dy Cs Dy Dy O O O O O Cs Dy", "tags": "000001100110010111111111100010001000000110111110011101001001010011111110221112121112121112222121111112212212211121221112221222122211222211122112111111111111111111", "positions_angstrom": [[9.438, 1.567, 7.256], [3.667, 6.087, 7.415], [10.252, 8.343, 5.636], [7.912, 2.169, 7.409], [0.241, 3.894, 8.537], [9.866, 7.341, 12.358], [4.552, 7.34, 13.988], [0.986, 3.529, 7.164], [6.335, 0.138, 7.17], [7.22, 5.157, 10.746], [6.13, 0.886, 11.758], [3.45, 8.221, 8.939], [4.907, 9.695, 5.279], [1.193, 1.972, 10.912], [9.073, 8.654, 8.135], [2.107, 4.291, 11.64], [1.732, 5.823, 11.479], [5.096, 3.15, 11.145], [1.238, 5.946, 9.944], [9.24, 8.699, 16.327], [5.211, 10.112, 13.862], [6.432, 6.492, 10.445], [4.456, 3.217, 12.636], [0.557, 6.237, 12.493], [10.396, 5.117, 9.513], [6.342, 1.71, 7.526], [2.511, 9.424, 8.349], [1.383, 8.343, 5.839], [0.066, 8.675, 13.002], [2.467, 2.821, 7.286], [5.47, 8.047, 7.219], [5.261, 2.635, 6.71], [5.368, 2.422, 13.705], [9.355, 0.16, 6.475], [1.267, 4.969, 6.49], [10.402, 2.577, 6.4], [9.43, 6.233, 8.876], [3.481, 10.419, 5.69], [10.253, 1.352, 8.65], [1.728, 10.3, 9.479], [5.275, 6.338, 9.339], [2.72, 5.62, 6.169], [4.375, 6.386, 12.735], [9.702, 4.426, 10.805], [5.873, 1.702, 9.097], [5.691, 6.934, 11.849], [1.607, 2.871, 12.213], [7.583, 8.795, 5.89], [6.082, 9.27, 6.355], [6.222, 2.069, 10.629], [6.035, 0.937, 13.43], [8.932, 7.663, 9.413], [2.229, 6.995, 5.405], [10.086, 0.053, 11.095], [9.071, 9.065, 6.546], [2.196, 9.582, 5.12], [10.245, 0.488, 13.811], [1.453, 8.596, 7.445], [3.56, 4.339, 5.502], [7.374, 7.676, 9.884], [3.37, 10.364, 7.331], [9.773, 7.839, 10.776], [4.518, 7.212, 8.228], [3.714, 2.834, 6.189], [7.729, 2.66, 10.603], [8.495, 6.887, 13.013], [9.693, 10.03, 12.628], [8.22, 4.023, 11.367], [3.071, 6.683, 11.805], [0.501, 0.812, 10.0], [4.444, 4.794, 13.076], [3.457, 1.497, 5.259], [0.523, 10.018, 21.853], [4.028, 2.244, 22.061], [9.48, 3.599, 16.017], [0.497, 9.191, 18.106], [5.561, 0.784, 19.817], [7.526, 0.772, 23.442], [5.856, 3.62, 20.252], [7.522, 10.017, 21.855], [4.038, 3.248, 18.33], [2.518, 5.93, 19.115], [2.202, 3.62, 20.241], [5.774, 7.178, 23.873], [7.598, 5.083, 19.63], [4.026, 0.77, 23.441], [9.307, 2.625, 17.895], [7.364, 10.195, 19.832], [2.27, 6.841, 17.166], [2.274, 8.609, 22.338], [9.275, 3.362, 22.357], [9.273, 4.736, 23.827], [2.276, 1.922, 23.877], [9.309, 7.847, 18.185], [5.775, 8.608, 22.337], [0.721, 10.16, 19.752], [2.079, 2.371, 18.452], [5.955, 2.28, 18.484], [5.864, 7.586, 18.189], [4.022, 4.73, 19.763], [4.033, 9.866, 19.72], [7.524, 6.028, 23.452], [4.024, 6.029, 23.452], [5.787, 8.697, 20.194], [9.274, 7.177, 23.873], [5.773, 9.983, 23.805], [5.589, 6.042, 19.504], [2.272, 4.736, 23.826], [5.776, 3.36, 22.358], [6.443, 8.444, 15.77], [7.451, 3.705, 18.086], [2.588, 0.72, 19.427], [0.524, 6.028, 23.451], [7.423, 9.053, 18.234], [4.022, 4.768, 21.872], [0.525, 0.772, 23.441], [1.806, 1.845, 16.553], [4.358, 6.896, 17.037], [2.167, 8.532, 16.004], [0.523, 4.77, 21.871], [5.774, 4.736, 23.826], [7.525, 4.77, 21.872], [2.303, 8.834, 20.253], [0.525, 2.246, 22.062], [9.277, 9.981, 23.806], [2.273, 7.178, 23.871], [0.204, 1.446, 18.983], [4.025, 7.492, 22.056], [0.524, 7.491, 22.054], [9.275, 8.607, 22.338], [7.623, 6.505, 18.017], [9.295, 3.753, 19.987], [2.276, 3.36, 22.358], [9.276, 1.92, 23.879], [7.524, 7.491, 22.055], [7.526, 2.246, 22.063], [9.33, 1.095, 16.471], [7.896, 1.275, 18.775], [0.464, 5.166, 19.605], [5.777, 1.921, 23.88], [2.276, 9.983, 23.806], [9.281, 6.307, 19.916], [9.282, 9.174, 20.097], [4.02, 10.017, 21.853], [4.527, 9.254, 17.924], [3.07, 2.346, 12.748], [1.112, 3.73, 15.634], [5.836, 1.234, 16.878], [9.073, 2.326, 14.282], [0.629, 3.827, 18.046], [2.209, 5.467, 15.874], [0.406, 10.009, 16.009], [6.523, 4.899, 15.504], [6.859, 8.214, 13.579], [4.319, 8.892, 15.665], [0.326, 6.502, 17.929], [8.151, 9.641, 12.666], [0.644, 3.05, 13.482], [8.166, 3.765, 12.924], [7.351, 0.995, 14.358], [2.832, 9.699, 12.194], [7.484, 10.365, 16.386]]}, "structure_after_r2SCAN": {"cell_angstrom": [10.5, 10.5, 29.0], "elements": "Si O O O O Si O Si O O O O O O O O Si O O O O Si Si O Si Si Si Si O O O O O O O O O Si O O O Si Si O O O Si O Si Si Si Si O O Si O O O O O O O Si Si O O Si Si O Si O O O O O O O Hf O O O O O O Hf Hf Hf Hf Hf Hf Hf O O Hf Hf Hf Hf Hf Hf Hf Hf Hf Hf O O O O O Hf O O O Hf O O Hf O O O O O O O O O O O O O Hf O O Hf O O O O O Hf O O O O O O O Dy O Dy O O Dy Cs Dy Dy O O O O O Cs Dy", "tags": "000001100110010111111111100010001000000110111110011101001001010011111110221112121112121112222121111112212212211121221112221222122211222211122112111111111111111111", "positions_angstrom": [[9.438, 1.567, 7.256], [3.667, 6.087, 7.415], [10.252, 8.343, 5.636], [7.912, 2.169, 7.409], [0.241, 3.894, 8.537], [10.045, 7.431, 12.318], [4.704, 7.549, 13.897], [0.986, 3.529, 7.164], [6.335, 0.138, 7.17], [7.36, 5.256, 10.67], [6.33, 1.048, 11.68], [3.45, 8.221, 8.939], [4.907, 9.695, 5.279], [1.329, 2.045, 10.803], [9.073, 8.654, 8.135], [2.306, 4.394, 11.401], [1.885, 5.931, 11.341], [5.301, 3.342, 11.09], [1.318, 6.045, 9.822], [9.637, 9.016, 16.122], [5.535, 10.294, 13.781], [6.5, 6.546, 10.402], [4.63, 3.371, 12.569], [0.736, 6.318, 12.395], [10.474, 5.171, 9.477], [6.342, 1.71, 7.526], [2.511, 9.424, 8.349], [1.383, 8.343, 5.839], [0.276, 8.778, 12.896], [2.467, 2.821, 7.286], [5.47, 8.047, 7.219], [5.261, 2.635, 6.71], [5.528, 2.573, 13.639], [9.355, 0.16, 6.475], [1.267, 4.969, 6.49], [10.402, 2.577, 6.4], [9.43, 6.233, 8.876], [3.481, 10.419, 5.69], [10.253, 1.352, 8.65], [1.765, 10.32, 9.468], [5.321, 6.361, 9.324], [2.72, 5.62, 6.169], [4.481, 6.53, 12.705], [9.853, 4.512, 10.815], [5.9, 1.755, 9.09], [5.822, 6.99, 11.818], [1.81, 3.0, 12.032], [7.583, 8.795, 5.89], [6.082, 9.27, 6.355], [6.37, 2.216, 10.556], [6.303, 1.146, 13.34], [8.978, 7.681, 9.412], [2.229, 6.995, 5.405], [10.152, 0.154, 11.06], [9.071, 9.065, 6.546], [2.196, 9.582, 5.12], [10.52, 0.645, 13.692], [1.453, 8.596, 7.445], [3.56, 4.339, 5.502], [7.424, 7.752, 9.874], [3.37, 10.364, 7.331], [9.862, 7.896, 10.733], [4.518, 7.212, 8.228], [3.714, 2.834, 6.189], [7.873, 2.796, 10.453], [8.693, 6.981, 13.015], [9.888, 10.137, 12.605], [8.346, 4.121, 11.291], [3.208, 6.802, 11.718], [0.573, 0.87, 9.966], [4.53, 4.933, 13.051], [3.457, 1.497, 5.259], [0.979, 10.4, 21.594], [4.484, 2.626, 21.802], [9.847, 3.916, 15.816], [0.934, 9.489, 17.89], [5.998, 1.144, 19.579], [7.982, 1.153, 23.183], [6.296, 3.991, 19.999], [7.978, 10.399, 21.596], [4.487, 3.614, 18.067], [2.915, 6.263, 18.864], [2.651, 3.962, 19.976], [6.23, 7.56, 23.614], [8.015, 5.44, 19.38], [4.482, 1.152, 23.181], [9.722, 2.966, 17.692], [7.796, 10.547, 19.587], [2.623, 7.136, 16.912], [2.73, 8.991, 22.078], [9.731, 3.744, 22.098], [9.729, 5.118, 23.567], [2.732, 2.303, 23.618], [9.727, 8.177, 17.992], [6.231, 8.99, 22.078], [1.18, 10.511, 19.498], [2.531, 2.725, 18.173], [6.391, 2.627, 18.248], [6.298, 7.932, 17.894], [4.454, 5.092, 19.502], [4.482, 10.23, 19.478], [7.98, 6.41, 23.193], [4.48, 6.41, 23.192], [6.231, 9.054, 19.941], [9.73, 7.559, 23.613], [6.229, 10.364, 23.545], [6.012, 6.388, 19.216], [2.728, 5.118, 23.567], [6.232, 3.742, 22.099], [6.767, 8.6, 15.674], [7.869, 4.061, 17.844], [3.04, 1.057, 19.106], [0.98, 6.409, 23.191], [7.86, 9.396, 18.002], [4.479, 5.15, 21.613], [0.981, 1.153, 23.181], [2.233, 2.204, 16.278], [4.686, 7.259, 16.857], [2.504, 8.848, 15.774], [0.98, 5.151, 21.612], [6.23, 5.118, 23.567], [7.981, 5.152, 21.612], [2.759, 9.199, 19.998], [0.981, 2.628, 21.803], [9.733, 10.363, 23.546], [2.729, 7.559, 23.612], [0.662, 1.788, 18.718], [4.481, 7.874, 21.796], [0.98, 7.873, 21.795], [9.731, 8.989, 22.078], [8.06, 6.841, 17.781], [9.739, 4.1, 19.714], [2.732, 3.742, 22.098], [9.732, 2.302, 23.62], [7.98, 7.873, 21.795], [7.983, 2.628, 21.804], [9.685, 1.404, 16.266], [8.337, 1.652, 18.596], [0.896, 5.5, 19.356], [6.234, 2.302, 23.62], [2.732, 10.365, 23.546], [9.715, 6.653, 19.69], [9.725, 9.531, 19.854], [4.476, 10.398, 21.593], [4.987, 9.628, 17.684], [3.261, 2.47, 12.583], [1.469, 4.06, 15.399], [6.292, 1.55, 16.668], [9.406, 2.559, 14.172], [1.072, 4.165, 17.771], [2.586, 5.795, 15.586], [0.785, 10.326, 15.829], [6.961, 5.144, 15.27], [7.032, 8.309, 13.507], [4.623, 9.211, 15.541], [0.707, 6.806, 17.672], [8.351, 9.754, 12.728], [0.885, 3.259, 13.309], [8.26, 3.859, 12.84], [7.653, 1.283, 14.184], [3.103, 9.853, 12.126], [7.877, 10.615, 16.13]]}, "notes_on_the_results": {"known_limit": "Where our DFT code holds a lanthanide's 4f shell in the core, it uses pslibrary's PAW files with an added f projector. That projector was set by agreement with VASP, so a repeat in VASP isn't wholly independent. "}, "run_times": ["melt and quench of 2 cells with the learned potential PET-MAD, 64 runs (162 atoms): 1,912 to 5,877 s each on 4 vCPUs (AMD EPYC, Intel Xeon).", "r²SCAN relaxation in our DFT code, 126 runs (162 atoms): 134 to 1,678 s each on 16 vCPUs (AMD EPYC, Intel Xeon).", "HSE06 single point in our DFT code, 4 runs (162 atoms): 499 to 772 s each on 16 vCPUs (AMD EPYC)."]}